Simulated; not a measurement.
{"formula": "NiCrSe4", "space_group": "C2/m", "property": "magnetic moments under pressure", "method": {"name": "r²SCAN+rVV10, from cells of slightly less and more volume with the shape and atoms relaxed, at 0 K", "program": "dft", "known_error": "In our tests of r²SCAN on three strongly magnetic metals, the net moment's fall with pressure was within 12% of the measured one in two of them, but three times too small in YFe₂, and in 29 crystals whose d ln m/d ln V was 1 or more, another meta-GGA found no magnetic order in half, and typically differed by a factor of two in the rest."}, "notes": ["Its molecules, chains or layers are only weakly bound to one another, so the modulus, and any slope per GPa, is rough.", "The remaining notes are on the crystal's structure and ground state.", "Without a U, r²SCAN+rVV10 can turn an insulating sulfide or selenide with moments into a metal, as r²SCAN did GaV₄S₈ in our tests, though most such metals had no gap in HSE06 either.", "r²SCAN+rVV10 can give a metal moments that are too large, or that the real one lacks, and can choose the wrong order."], "values": {"log_moment_slope_with_log_volume": 0.43, "hydrostatic_bulk_modulus_GPa": 41.9}, "structure": {"cell": {"a": 12.417, "b": 3.531, "c": 6.151, "beta": 119.59}, "sites": [["Ni", "2a", 0, 0, 0], ["Cr", "2d", 0, 0.5, 0.5], ["Se", "4i", 0.125, 0, 0.4492], ["Se", "4i", 0.38, 0, 0.0364]], "relaxed_in": "r²SCAN+rVV10", "starting_structure": "a calculated one from the Alexandria database"}, "ground_state": {"method": "r²SCAN+rVV10", "program": "dft", "energy_above_hull_meV_per_atom": 51, "magnetic_order": "antiferromagnetic"}, "notes_on_the_results": {"notes": ["With 2% less and more volume (steps of 0.02 in ln V), and the shape and atoms relaxed, in the same magnetic order, the pressure changes by +0.90 and −0.77 GPa, which is a bulk modulus of 41.9 GPa. Each 1% of volume changes a by 0.62%, b by 0.09% and c by 0.08%, and the angles too.", "The integral of the spin density's size, which is 0.60 μB per atom, changes by −0.87% when squeezed and by +0.85% when stretched, so d ln m/d ln V is 0.43."]}, "run_times": {"this_property": ["r²SCAN+rVV10 relaxation in a fixed cell, 9 runs (12 atoms, 384 k-points, spin-polarised): from 33 s (2 steps) to 83 s (4 steps) on 16 vCPUs (Intel Xeon), summing to 9.7 min."]}}